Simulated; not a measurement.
{"formula": "C9H12N2O3S", "space_group": "P-1", "property": "refractive index and optical absorption", "method": {"name": "r²SCAN+rVV10 by independent particles, moved to HSE06's gap, without excitons, local fields, phonons or spin–orbit coupling", "program": "dft", "known_error": "In our tests on three crystals of molecules or rare-gas atoms the refractive index was 6 to 9% too high, partly because their relaxed cells are denser than the measured ones."}, "notes": ["Local fields, which are strong in a molecule or a molecular ion, would lower the index most along its bonds, and can halve the birefringence, though they hardly changed a carbonate's.", "The onsets rest on HSE06's gap, which is too narrow in such crystals, and leave out excitons, which lower a real edge and so take back much of that error, or reverse it. In our two tests, that gap lay 0.3 and 0.4 eV above the measured edge of absorption.", "Coordinates of k are in the reciprocal axes of the conventional cell.", "The remaining notes are on the crystal's structure and ground state.", "In a crystal of molecules, the gap in r²SCAN+rVV10 was typically 35 to 45% narrower than by G₀W₀ in our tests."], "values": {"refractive_index_at_long_wavelengths": 1.75, "electronic_permittivity": 3.06, "refractive_index_at_589_nm": 1.8, "refractive_index_at_589_nm_by_polarisation": {"at 43° from b": 1.56, "at 36° from a": 1.78, "nearly perpendicular to the ab plane": 2.03}, "birefringence_at_long_wavelengths": 0.402, "birefringence_at_589_nm": 0.477, "abbe_number": 18, "onset_of_direct_absorption_at_1_per_μm_eV": 3.85, "onset_above_band_gap_eV": 0.04, "onset_of_direct_absorption_at_10_per_μm_eV": 4.04, "direct_absorption_at_589_nm_per_μm": 0, "efficiency_of_an_ideal_solar_cell_0.5_μm_thick_by_direct_absorption_percent": 0.2}, "structure": {"cell": {"a": 5.213, "b": 8.222, "c": 11.999, "alpha": 90.94, "beta": 92.58, "gamma": 96.83}, "sites": [["C", "2i", 0.0521, 0.2091, 0.4308], ["C", "2i", 0.0658, 0.6934, 0.3914], ["C", "2i", 0.1034, 0.702, 0.5066], ["C", "2i", 0.1259, 0.2231, 0.6598], ["C", "2i", 0.1618, 0.2256, 0.7767], ["C", "2i", 0.2244, 0.597, 0.3212], ["C", "2i", 0.2791, 0.659, 0.9577], ["C", "2i", 0.2869, 0.1315, 0.596], ["C", "2i", 0.4014, 0.0935, 0.1268], ["H", "2i", 0.1295, 0.758, 0.7082], ["H", "2i", 0.099, 0.503, 0.2728], ["H", "2i", 0.1274, 0.7381, 0.9434], ["H", "2i", 0.2, 0.5302, 0.9513], ["H", "2i", 0.2513, 0.6415, 0.5492], ["H", "2i", 0.2734, 0.0529, 0.1925], ["H", "2i", 0.327, 0.6767, 0.2615], ["H", "2i", 0.3549, 0.0658, 0.4336], ["H", "2i", 0.3655, 0.538, 0.3708], ["H", "2i", 0.3012, 0.0769, 0.0449], ["H", "2i", 0.3798, 0.6867, 0.0387], ["H", "2i", 0.4259, 0.9694, 0.8679], ["O", "2i", 0.0294, 0.1902, 0.322], ["O", "2i", 0.3531, 0.6676, 0.7418], ["O", "2i", 0.4572, 0.0528, 0.6363], ["N", "2i", 0.1869, 0.2294, 0.8734], ["N", "2i", 0.2415, 0.134, 0.4814], ["S", "2i", 0.5105, 0.691, 0.8519]], "relaxed_in": "r²SCAN+rVV10", "starting_structure": "a measured one from the Crystallography Open Database"}, "ground_state": {"method": "r²SCAN+rVV10", "program": "dft", "energy_above_hull_meV_per_atom": 201, "magnetic_order": "none"}, "notes_on_the_results": {"notes": ["Every transition is moved up by 0.73 eV, which makes the least direct gap 3.83 eV, as in HSE06. That is also its band gap, to within 0.02 eV.", "The transition across r²SCAN+rVV10's least direct gap, at the zone-boundary point k = (0.5, 0, −0.5), is forbidden or nearly so: its Kane energy 2|p|²/m is under 0.01 eV. The first transition at that point whose mean Kane energy is 1 eV or more lies 0.25 eV higher.", "Some polarisation reaches 1 per μm at 3.83 eV, and at 4.15 eV all of them do, a spread of 0.32 eV. The first polarisation lies at 35° from c and the last at 46° from a, 65° apart.", "Up to 11 eV, the mean ε₂, smoothed by 0.1 eV, has 5 peaks, of which the lowest in energy and the most prominent are 4.7 at 4.2 eV, 1.6 at 5.3 eV, 2.1 at 7.0 eV and 2.5 at 8.7 eV.", "The remaining notes are on the crystal's structure and ground state.", "Its volume ends 6% smaller than in the measured structure from which it began. The calculation leaves out thermal and zero-point expansion."]}, "run_times": {"this_property": ["HSE06 single point with band energies (54 atoms, 12 k-points, bands at 6 k-points): 25 s on 16 vCPUs (AMD EPYC).", "r²SCAN+rVV10 single point with independent-particle optics (54 atoms, 36 k-points, 18-point k-mesh for the optics, 209 bands, k·p interpolation between the k-points): 33 s on 16 vCPUs (AMD EPYC).", "r²SCAN+rVV10 single point with independent-particle optics (54 atoms, 36 k-points, 1 k-point for the optics, 75 empty bands): 23 s on 16 vCPUs (AMD EPYC).", "Together these used 22 vCPU-minutes."]}}